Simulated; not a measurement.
{"formula": "Sr(OH)2", "space_group": "Pnma", "property": "cell", "units": {"volume": "Å³ per atom", "a": "Å", "b": "Å", "c": "Å"}, "notes": ["A calculated cell leaves out zero-point and thermal expansion, unless its method names them.", "The starting structure is a calculated one from the Materials Project, with 20 atoms in the primitive cell.", "A method without structure_from relaxed the crystal itself. Its time sums all of its runs on this crystal, with any search of magnetic orders. A method with structure_from starts from that ground state, whose runs its time leaves out, and so does one with relaxed_again_from, which then relaxes the crystal by its own method. Runs on elements and free atoms, which many crystals share, are mostly left out too. Machines differ, so like runs' times can differ severalfold. K-points are counted before symmetry."], "calculated": {"learned potentials": [{"method": "MACE-MPA-0 (a learned potential that was trained on PBE), at its own relaxed structure and not DFT's", "program": "UPET 0.3.1; MACE 0.3.16; ASE 3.30", "calculation": "a look by learned potentials", "values": {"volume": 12.33}, "vCPU_hours": 0.81, "longest_run": "The learned potentials MACE-MPA-0, PET-MAD, PET-OMat and PET-OMATPES, relaxation in each (16 atoms): 2.4 min on 4 vCPUs (Intel Xeon)", "time_is_shared_with": ["PET-MAD", "PET-OMATPES", "PET-OMat"]}, {"method": "PET-MAD (a learned potential that was trained on r²SCAN), at its own relaxed structure and not DFT's", "program": "UPET 0.3.1; MACE 0.3.16; ASE 3.30", "calculation": "a look by learned potentials", "values": {"volume": 11.58}, "vCPU_hours": 0.81, "longest_run": "The learned potentials MACE-MPA-0, PET-MAD, PET-OMat and PET-OMATPES, relaxation in each (16 atoms): 2.4 min on 4 vCPUs (Intel Xeon)", "time_is_shared_with": ["PET-OMATPES", "PET-OMat", "MACE-MPA-0"]}, {"method": "PET-OMat (a learned potential that was trained on PBE), at its own relaxed structure and not DFT's", "program": "UPET 0.3.1; MACE 0.3.16; ASE 3.30", "calculation": "a look by learned potentials", "values": {"volume": 12.12}, "vCPU_hours": 0.81, "longest_run": "The learned potentials MACE-MPA-0, PET-MAD, PET-OMat and PET-OMATPES, relaxation in each (16 atoms): 2.4 min on 4 vCPUs (Intel Xeon)", "time_is_shared_with": ["PET-MAD", "PET-OMATPES", "MACE-MPA-0"]}, {"method": "PET-OMATPES (a learned potential that was trained on r²SCAN), at its own relaxed structure and not DFT's", "program": "UPET 0.3.1; MACE 0.3.16; ASE 3.30", "calculation": "a look by learned potentials", "values": {"volume": 11.58}, "vCPU_hours": 0.81, "longest_run": "The learned potentials MACE-MPA-0, PET-MAD, PET-OMat and PET-OMATPES, relaxation in each (16 atoms): 2.4 min on 4 vCPUs (Intel Xeon)", "time_is_shared_with": ["PET-MAD", "PET-OMat", "MACE-MPA-0"]}], "the local density approximation": [{"method": "LDA", "program": "our DFT code", "values": {"volume": 10.62, "a": 9.594, "b": 3.805, "c": 5.821}, "vCPU_hours": 0.036, "longest_run": "Our DFT code, LDA relaxation (20 atoms, 40 k-points, 9 steps): 8 s on 4 vCPUs (AMD EPYC)"}], "GGAs": [{"method": "AM05", "program": "VASP 6.6.1", "values": {"volume": 11.57, "a": 9.914, "b": 3.914, "c": 5.965}}, {"method": "BLYP", "program": "our DFT code", "values": {"volume": 12.91, "a": 10.396, "b": 4.006, "c": 6.199}, "vCPU_hours": 0.057, "longest_run": "Our DFT code, BLYP relaxation (20 atoms, 40 k-points, 9 steps): 9 s on 4 vCPUs (AMD EPYC)"}, {"method": "PBE", "program": "VASP 6.6.1", "values": {"volume": 12.14, "a": 10.075, "b": 3.963, "c": 6.081}}, {"method": "PBE", "program": "our DFT code", "values": {"volume": 12.12, "a": 10.068, "b": 3.961, "c": 6.076}, "vCPU_hours": 0.051, "longest_run": "Our DFT code, PBE relaxation (20 atoms, 40 k-points, 9 steps): 9 s on 4 vCPUs (AMD EPYC)"}, {"method": "PBEsol", "program": "our DFT code", "values": {"volume": 11.24, "a": 9.783, "b": 3.88, "c": 5.922}, "vCPU_hours": 0.054, "longest_run": "Our DFT code, PBEsol relaxation (20 atoms, 40 k-points, 9 steps): 8 s on 4 vCPUs (AMD EPYC)"}, {"method": "PBEsol", "program": "VASP 6.6.1", "values": {"volume": 11.27, "a": 9.793, "b": 3.883, "c": 5.927}}, {"method": "revPBE", "program": "our DFT code", "caution": "Some of these results are doubtful; see the notes after them.", "values": {"volume": 14.21, "a": 12.996, "b": 3.929, "c": 5.565}, "vCPU_hours": 0.072, "longest_run": "Our DFT code, revPBE relaxation (20 atoms, 40 k-points, 21 steps): 19 s on 4 vCPUs (AMD EPYC)", "notes_on_the_results": {"notes": ["Its relaxation moved far from the starting structure, so its bonding may differ from the real crystal's."]}}, {"method": "RPBE", "program": "our DFT code", "caution": "Some of these results are doubtful; see the notes after them.", "values": {"volume": 15.03, "a": 12.836, "b": 3.946, "c": 5.935}, "vCPU_hours": 0.098, "longest_run": "Our DFT code, RPBE relaxation (20 atoms, 40 k-points, 19 steps): 19 s on 4 vCPUs (AMD EPYC)", "notes_on_the_results": {"notes": ["Its relaxation moved far from the starting structure, so its bonding may differ from the real crystal's."]}}], "GGAs with dispersion forces": [{"method": "BEEF-vdW", "program": "VASP 6.6.1", "values": {"volume": 12.74, "a": 10.265, "b": 3.991, "c": 6.217}}, {"method": "optB86b-vdW", "program": "VASP 6.6.1", "values": {"volume": 11.55, "a": 9.833, "b": 3.901, "c": 6.02}}, {"method": "optB88-vdW", "program": "VASP 6.6.1", "values": {"volume": 11.65, "a": 9.866, "b": 3.908, "c": 6.045}}, {"method": "PBE+D3", "program": "our DFT code", "values": {"volume": 11.57, "a": 9.86, "b": 3.909, "c": 6.001}, "vCPU_hours": 0.044, "longest_run": "Our DFT code, PBE+D3 single point with band energies (20 atoms, 40 k-points, bands at 78 k-points): 10 s on 4 vCPUs (AMD EPYC)"}, {"method": "rev-vdW-DF2", "program": "VASP 6.6.1", "values": {"volume": 11.62, "a": 9.863, "b": 3.909, "c": 6.027}}, {"method": "revPBE+D3", "program": "our DFT code", "values": {"volume": 11.65, "a": 9.866, "b": 3.917, "c": 6.028}, "vCPU_hours": 0.044, "longest_run": "Our DFT code, revPBE+D3 single point with band energies (20 atoms, 40 k-points, bands at 78 k-points): 9 s on 4 vCPUs (AMD EPYC)"}, {"method": "rVV10", "program": "VASP 6.6.1", "values": {"volume": 11.79, "a": 9.903, "b": 3.927, "c": 6.063}}, {"method": "vdW-DF-cx", "program": "VASP 6.6.1", "values": {"volume": 11.43, "a": 9.801, "b": 3.892, "c": 5.994}}, {"method": "vdW-DF2", "program": "VASP 6.6.1", "values": {"volume": 12.61, "a": 10.138, "b": 3.999, "c": 6.22}}, {"method": "vdW-DF3-opt2", "program": "VASP 6.6.1", "values": {"volume": 11.49, "a": 9.821, "b": 3.895, "c": 6.005}}], "meta-GGAs": [{"method": "LAK", "program": "VASP 6.6.1", "values": {"volume": 11.9, "a": 9.893, "b": 3.946, "c": 6.098}}, {"method": "MS2", "program": "VASP 6.6.1", "values": {"volume": 11.69, "a": 9.831, "b": 3.931, "c": 6.051}}, {"method": "revTPSS", "program": "VASP 6.6.1", "values": {"volume": 11.79, "a": 9.882, "b": 3.94, "c": 6.057}}, {"method": "r²SCAN", "program": "our DFT code", "values": {"volume": 11.63, "a": 9.833, "b": 3.915, "c": 6.041}, "vCPU_hours": 0.11, "longest_run": "Our DFT code, r²SCAN single point (20 atoms, 168 k-points): 22 s on 4 vCPUs (Intel Xeon)"}, {"method": "r²SCAN", "program": "VASP 6.6.1", "values": {"volume": 11.62, "a": 9.836, "b": 3.913, "c": 6.039}}, {"method": "r²SCAN", "program": "ABINIT 10.8.3", "values": {"volume": 11.61, "a": 9.832, "b": 3.909, "c": 6.042}}, {"method": "r²SCAN+D3", "program": "our DFT code", "values": {"volume": 11.42, "a": 9.764, "b": 3.891, "c": 6.011}, "vCPU_hours": 0.079, "longest_run": "Our DFT code, r²SCAN+D3 single point with band energies (20 atoms, 40 k-points, bands at 84 k-points): 9 s on 16 vCPUs (Intel Xeon)"}, {"method": "r²SCAN+D4", "program": "our DFT code", "values": {"volume": 11.5, "a": 9.791, "b": 3.901, "c": 6.022}, "vCPU_hours": 0.061, "longest_run": "Our DFT code, r²SCAN+D4 relaxation (20 atoms, 40 k-points, 7 steps): 9 s on 4 vCPUs (AMD EPYC)"}, {"method": "r²SCAN+rVV10", "program": "our DFT code", "values": {"volume": 11.39, "a": 9.751, "b": 3.887, "c": 6.011}, "vCPU_hours": 0.12, "longest_run": "Our DFT code, r²SCAN+rVV10 single point with band energies (20 atoms, 40 k-points, bands at 84 k-points): 9 s on 16 vCPUs (Intel Xeon)"}, {"method": "SCAN", "program": "VASP 6.6.1", "values": {"volume": 11.45, "a": 9.78, "b": 3.9, "c": 6.001}}], "hybrid functionals": [{"method": "B3LYP", "program": "our DFT code", "values": {"volume": 12.41, "a": 10.186, "b": 3.968, "c": 6.138}, "vCPU_hours": 0.33, "longest_run": "Our DFT code, B3LYP relaxation (20 atoms, 18 k-points, 7 steps): 31 s on 16 vCPUs (Intel Xeon)"}, {"method": "HSE06", "program": "our DFT code", "values": {"volume": 11.86, "a": 9.974, "b": 3.931, "c": 6.051}, "vCPU_hours": 0.29, "longest_run": "Our DFT code, r²SCAN single point (20 atoms, 168 k-points): 22 s on 4 vCPUs (Intel Xeon)"}, {"method": "HSE06", "program": "VASP 6.6.1", "values": {"volume": 11.88, "a": 9.974, "b": 3.933, "c": 6.054}}, {"method": "HSE06+D3", "program": "our DFT code", "values": {"volume": 11.25, "a": 9.749, "b": 3.868, "c": 5.966}, "vCPU_hours": 0.25, "longest_run": "Our DFT code, HSE06+D3 relaxation (20 atoms, 18 k-points, 5 steps): 14 s on 16 vCPUs (AMD EPYC)"}, {"method": "HSEsol", "program": "our DFT code", "values": {"volume": 11.23, "a": 9.761, "b": 3.874, "c": 5.939}, "vCPU_hours": 0.78, "longest_run": "Our DFT code, HSEsol relaxation (20 atoms, 18 k-points, 7 steps): 2.0 min on 16 vCPUs (Intel Xeon)"}, {"method": "PBE0", "program": "our DFT code", "values": {"volume": 11.84, "a": 9.962, "b": 3.929, "c": 6.049}, "vCPU_hours": 0.29, "longest_run": "Our DFT code, PBE0 relaxation (20 atoms, 18 k-points, 6 steps): 31 s on 16 vCPUs (Intel Xeon)"}, {"method": "r²SCAN0", "program": "our DFT code", "values": {"volume": 11.54, "a": 9.812, "b": 3.904, "c": 6.027}, "vCPU_hours": 0.23, "longest_run": "Our DFT code, r²SCAN single point (20 atoms, 168 k-points): 22 s on 4 vCPUs (Intel Xeon)"}, {"method": "r²SCANh", "program": "our DFT code", "values": {"volume": 11.59, "a": 9.825, "b": 3.91, "c": 6.035}, "vCPU_hours": 0.27, "longest_run": "Our DFT code, r²SCANh relaxation (20 atoms, 18 k-points, 5 steps): 25 s on 16 vCPUs (Intel Xeon)"}]}, "without_a_value": [{"methods": ["r²SCAN-L in VASP"], "why": "Our set-up doesn't run it."}, {"methods": ["OFR2 in VASP"], "why": "Our set-up doesn't run it."}]}